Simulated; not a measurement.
{"material": "amorphous Ta₅₈Ti₄₂ oxide", "family": "amorphous high-κ oxides", "design": {"base": "Ta", "second": "Ti", "second_percent": 42, "third": null, "third_percent": 0, "fourth": null, "fourth_percent": 0, "nitrogen": 0}, "nominal_atomic_percent": {"O": 69.6, "Ta": 17.63, "Ti": 12.77}, "method": "One cell of this glass, which learned potentials quenched from the melt and DFT then relaxed. One cell's values scatter about the glass's. Springs kept the hot anions from pairing. So fast a quench leaves more disorder than a real glass has, and the composition may really crystallise or unmix. VASP then calculated the cells in r²SCAN+rVV10 at one k-point, without spin. A cell counts as relaxed if no force is over 0.15 eV/Å. A learned potential proposes how the ions follow a strain or a field, and directions in which it slides are pinned. That can leave one cell's modulus a fifth too high. The moduli are Voigt's averages, an upper bound. Neighbours are counted within 1.32 times the cation's usual distance to its three nearest anions, and their means are over the cations. The mean bond length averages each kind of bond's median. The formation energy is from the elements' crystals and molecules, whose runs had their own cutoff and k-meshes, with no correction. The electrons' responses are plain r²SCAN's. The spectrum is of independent electrons on a finer mesh, with the empty bands raised by HSE06's shift. Tauc's line is fitted where α is 30,000 to 200,000 per cm, and no gap is given where it ends well below the cells' lowest transitions. The index is at 633 nm, from ε∞ in a finite field, with that spectrum's dispersion.", "check_against_measurements": {"summary": "Against measurements on dense films and bulk glasses of oxides and oxynitrides, this method's mean error, and its root-mean-square error in a change, were: density 1% low and 5% (45 cases); Young's modulus 18% low and 21% (29 cases); index 1% high and 3% (34 cases); dielectric constant κ 3% low and 37% (76 cases); Tauc gap 13% low and 23% (31 cases, and 1 with no value). Over amorphous materials of all sorts, they were 1% high and 2% for 50 bond lengths, and 1% high and 13% for 53 coordination numbers. No formation energy or thermal conductivity was compared.", "properties": {"density": {"bar": "met", "least_change_taken_as_resolved": "12%"}, "Young's modulus": {"bar": "missed, with an error in a change of 21% (23% among films), against a bar of 11% and 64% for predicting no change", "least_change_taken_as_resolved": "26%"}, "refractive index": {"bar": "missed, with an error in a change of 4.1% among films, against a bar of 3.5% and 19% for predicting no change", "least_change_taken_as_resolved": "7%"}, "dielectric constant κ": {"bar": "missed, with an error in a change of 37% (45% among films), against a bar of 15% and 90% for predicting no change", "least_change_taken_as_resolved": "57%"}, "Tauc gap": {"bar": "missed, with an error in a change of 23%, against a bar of 9% and 39% for predicting no change", "least_change_taken_as_resolved": "26%"}, "mean bond length": {"bar": "missed, with an error in a change of 2.7% among films, against a bar of 2% and 22% for predicting no change", "least_change_taken_as_resolved": "4%"}, "mean coordination number": {"bar": "missed, with an error in a change of 13% (15% among films), against a bar of 10% and 69% for predicting no change", "least_change_taken_as_resolved": "17%"}}}, "atoms_in_the_cell": {"O": 71, "Ta": 18, "Ti": 13}, "density_g_per_cm3": 6.741, "youngs_modulus_gpa": 116.411, "mean_coordination": 5.774, "mean_bond_length_angstrom": 1.96, "formation_energy_ev_per_atom": -3.133, "static_dielectric_constant": 24.522, "refractive_index": 2.288, "tauc_gap_ev": 4.158, "bulk_modulus_gpa": 91.454, "shear_modulus_gpa": 45.196, "electronic_dielectric_constant": 4.973, "hse06_gap_between_levels_at_gamma_ev": 4.233, "failures": [], "structure_from_the_learned_potential": {"cubic_cell_side_angstrom": 10.734, "positions_angstrom": {"O": [[8.419, 0.572, 6.377], [0.721, 0.756, 6.992], [8.585, 3.559, 10.618], [9.488, 9.111, 7.025], [3.581, 10.064, 2.499], [10.663, 6.666, 6.136], [3.13, 1.618, 7.437], [1.016, 9.457, 8.55], [5.897, 0.556, 1.862], [3.54, 8.945, 9.345], [9.998, 7.323, 9.106], [5.572, 8.638, 1.09], [7.634, 8.073, 8.409], [9.107, 5.942, 0.144], [6.76, 2.744, 6.033], [7.757, 5.477, 2.289], [0.033, 9.56, 0.499], [0.789, 10.542, 2.878], [9.227, 10.046, 4.217], [6.013, 0.727, 7.628], [7.284, 1.222, 10.677], [1.484, 6.623, 8.901], [6.105, 5.455, 5.839], [5.607, 3.902, 3.712], [3.682, 7.317, 2.071], [9.391, 3.549, 6.798], [3.698, 2.944, 5.555], [6.481, 9.945, 9.578], [1.522, 3.581, 6.875], [4.026, 8.614, 4.683], [4.062, 2.036, 2.883], [5.994, 3.614, 10.201], [10.265, 1.601, 10.491], [1.181, 6.495, 1.063], [5.55, 0.753, 4.822], [7.517, 5.098, 8.328], [9.059, 10.47, 9.034], [1.741, 1.93, 1.495], [8.602, 0.134, 1.638], [2.483, 0.379, 4.856], [7.682, 1.444, 3.921], [5.117, 3.294, 7.876], [2.526, 4.41, 2.295], [5.285, 7.035, 8.048], [9.908, 2.562, 2.369], [0.799, 9.141, 5.735], [10.586, 4.374, 9.097], [10.404, 1.727, 5.082], [8.414, 6.701, 4.652], [8.232, 8.652, 0.563], [7.173, 2.952, 1.815], [3.693, 5.285, 7.668], [3.725, 6.303, 10.231], [1.73, 0.785, 9.743], [8.317, 4.081, 4.36], [3.618, 10.019, 7.021], [6.672, 9.392, 3.356], [3.309, 5.622, 4.262], [1.775, 2.696, 3.973], [6.84, 9.355, 6.159], [5.341, 5.108, 1.378], [0.119, 5.064, 3.487], [9.838, 7.91, 2.812], [5.809, 6.931, 3.457], [6.653, 6.446, 10.51], [2.507, 3.391, 9.587], [0.526, 4.08, 0.707], [4.455, 0.993, 9.724], [7.828, 2.355, 8.478], [2.382, 7.742, 6.973], [1.37, 7.382, 3.829]], "Ta": [[10.005, 9.672, 2.25], [6.89, 10.085, 0.675], [3.703, 3.882, 3.841], [7.204, 4.717, 0.662], [3.189, 0.039, 8.777], [7.578, 9.875, 7.876], [5.76, 5.241, 7.584], [1.654, 2.018, 5.89], [0.408, 7.896, 7.569], [10.352, 6.684, 4.26], [2.56, 0.767, 2.932], [8.568, 2.593, 5.374], [4.955, 8.591, 3.053], [7.043, 5.593, 4.049], [10.167, 10.525, 5.848], [3.444, 7.192, 8.583], [6.173, 1.981, 9.316], [0.224, 5.843, 10.303]], "Ti": [[7.227, 10.409, 4.747], [8.237, 7.414, 9.983], [2.273, 6.297, 2.672], [5.262, 1.802, 6.297], [8.892, 3.836, 8.502], [3.073, 3.552, 7.922], [4.964, 6.68, 0.725], [0.69, 3.527, 2.526], [6.087, 1.953, 2.974], [10.71, 10.549, 9.73], [2.724, 9.226, 5.745], [8.768, 2.08, 1.003], [1.201, 2.528, 10.583]]}}, "structure_relaxed_by_dft": {"cubic_cell_side_angstrom": 10.73, "positions_angstrom": {"O": [[8.431, 0.569, 6.376], [0.71, 0.757, 7.007], [8.585, 3.541, 10.624], [9.496, 9.1, 7.027], [3.575, 10.076, 2.482], [10.668, 6.653, 6.155], [3.116, 1.615, 7.437], [1.036, 9.463, 8.549], [5.896, 0.576, 1.87], [3.53, 8.924, 9.344], [10.013, 7.34, 9.146], [5.552, 8.645, 1.082], [7.645, 8.04, 8.373], [9.073, 5.922, 0.114], [6.754, 2.717, 6.02], [7.764, 5.477, 2.299], [0.035, 9.559, 0.486], [0.786, 10.531, 2.867], [9.225, 10.023, 4.205], [6.019, 0.721, 7.631], [7.264, 1.216, 10.673], [1.478, 6.611, 8.887], [6.115, 5.443, 5.848], [5.611, 3.918, 3.71], [3.677, 7.32, 2.074], [9.414, 3.511, 6.812], [3.702, 2.932, 5.547], [6.499, 9.897, 9.575], [1.522, 3.588, 6.863], [4.028, 8.634, 4.676], [4.062, 2.046, 2.891], [5.995, 3.644, 10.184], [10.257, 1.608, 10.496], [1.172, 6.495, 1.066], [5.556, 0.743, 4.809], [7.545, 5.094, 8.326], [9.059, 10.473, 9.017], [1.73, 1.948, 1.493], [8.591, 0.14, 1.644], [2.486, 0.389, 4.856], [7.694, 1.445, 3.918], [5.112, 3.272, 7.87], [2.531, 4.417, 2.29], [5.289, 7.023, 8.062], [9.903, 2.557, 2.389], [0.801, 9.136, 5.74], [10.608, 4.337, 9.114], [10.415, 1.71, 5.065], [8.415, 6.733, 4.658], [8.231, 8.652, 0.595], [7.179, 2.963, 1.819], [3.694, 5.282, 7.66], [3.706, 6.281, 10.229], [1.719, 0.817, 9.733], [8.322, 4.099, 4.396], [3.629, 10.023, 7.021], [6.681, 9.396, 3.308], [3.3, 5.635, 4.273], [1.774, 2.702, 3.974], [6.856, 9.354, 6.138], [5.346, 5.124, 1.386], [0.128, 5.067, 3.497], [9.829, 7.883, 2.791], [5.811, 6.946, 3.465], [6.648, 6.465, 10.508], [2.503, 3.408, 9.578], [0.515, 4.093, 0.724], [4.459, 0.964, 9.725], [7.821, 2.346, 8.48], [2.386, 7.746, 6.969], [1.368, 7.406, 3.833]], "Ta": [[9.989, 9.655, 2.242], [6.883, 10.086, 0.688], [3.7, 3.894, 3.834], [7.224, 4.736, 0.657], [3.17, 0.016, 8.784], [7.584, 9.863, 7.874], [5.775, 5.232, 7.599], [1.655, 2.008, 5.892], [0.401, 7.895, 7.569], [10.355, 6.689, 4.27], [2.539, 0.776, 2.926], [8.568, 2.579, 5.374], [4.947, 8.597, 3.033], [7.05, 5.609, 4.061], [10.171, 10.52, 5.84], [3.431, 7.165, 8.569], [6.155, 1.996, 9.312], [0.22, 5.837, 10.297]], "Ti": [[7.243, 10.393, 4.719], [8.231, 7.436, 9.973], [2.26, 6.302, 2.675], [5.249, 1.777, 6.287], [8.902, 3.816, 8.506], [3.066, 3.554, 7.914], [4.948, 6.682, 0.712], [0.678, 3.526, 2.536], [6.073, 1.971, 2.986], [10.716, 10.557, 9.725], [2.73, 9.233, 5.741], [8.743, 2.07, 1.022], [1.181, 2.556, 10.574]]}}, "run_times": ["melt and quench on the learned potential PET-MAD-S 1.6 (with VASP's single points, to correct its pressure), 6 runs (102 atoms): 4,856 to 12,454 s each on 4 vCPUs (AMD EPYC, Intel Xeon).", "r²SCAN+rVV10 relaxation in VASP, 6 runs (102 atoms): 874 to 2,028 s each on 16 vCPUs (AMD EPYC, Intel Xeon).", "r²SCAN response to a field in VASP, 4 runs (102 atoms): 1,545 to 2,918 s each on 16 vCPUs (AMD EPYC, Intel Xeon).", "r²SCAN+rVV10 force constants in VASP, 4 runs (102 atoms): 640 to 1,084 s each on 16 vCPUs (AMD EPYC).", "r²SCAN+rVV10 elastic constants in VASP, 6 runs (102 atoms): 1,020 to 2,391 s each on 16 vCPUs (AMD EPYC, Intel Xeon).", "HSE06 levels in VASP, 4 runs (102 atoms): 311 to 452 s each on 16 vCPUs (AMD EPYC).", "r²SCAN optical spectrum in VASP, 4 runs (102 atoms): 550 to 1,140 s each on 16 vCPUs (AMD EPYC, Intel Xeon)."]}